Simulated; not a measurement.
{"step": "Si–Si + H₂ → Si–H + H–Si", "site": "a vacancy of O", "place": "5.7 Å into the amorphous SiO₂ from interface 1, strained Si₀.₅Ge₀.₅(001) under SiO₂", "stack": "SiO₂ on strained Si₀.₅Ge₀.₅(001)", "series": ["the reactions of one O vacancy (at O153, a vacancy of O) in a stack of SiO₂ on strained Si₀.₅Ge₀.₅(001), by the reagent", "the step Si–Si + H₂ → Si–H + H–Si, at the O vacancy of amorphous SiO₂ in a stack of SiO₂ on strained Si₀.₅Ge₀.₅(001), by its depth at interface 1, strained Si₀.₅Ge₀.₅(001) under SiO₂", "Si–Si + H₂ → Si–H + H–Si, at the vacancy that O153 leaves in a stack of SiO₂ on Si(001) (model 3), and in stacks of the same bonding, by the channel's share of Ge"], "model": "The clean cell has 208 atoms and is 10.9 × 10.9 Å in the plane. It repeats 18 Å of Si₀.₅Ge₀.₅ and 12 Å of amorphous SiO₂, with no vacuum. In the plane the Si₀.₅Ge₀.₅ has r²SCAN's lattice constant of Si (a = 5.444 Å). The alloy is ordered, but its atoms that bond to the film's anions are all Si, and so are those that bear H. Its band edges are those of a 16-atom cell, which in r²SCAN lay within 0.06 eV (about 10% of the gap) of the mean of six random 64-atom ones. The film is one small, fully bonded network of about 2.2 g/cm³, which stands in for the glass. The channel's atoms with one, two and three bonds to O number 2, 5 and 2 at interface 1, and 2, 5 and 0 at interface 2. The cell has the bonds of a model of SiO₂ on Si(001). That is one of 48 networks that were annealed by switching bonds under a model of springs, with six H atoms on chosen sorts of site. The learned potential PET-MAD relaxed the lowest, and r²SCAN chose among eight for a low energy, a clean gap, a small field in the channel and a usual density. The cell was aged until 47 anneals and pushes with PET-MAD proposed nothing that r²SCAN put 0.01 eV lower. r²SCAN then relaxed its atoms and its period. A real interface has many local structures, and this is only one. The disorder of so small a cell leaves a built-in field of about 0.5 V/nm in the film, in HSE06, which shifts its levels with depth.", "method": "Plane-wave PAW DFT in our DFT code, with waves that fade out about a cutoff of 510 eV and end at 561, the one k-point (¼, ¼, ¼) and 0.01 eV of Gaussian smearing. A model of springs sketched routes for this step, with its possible partners and the sides from which they meet. A learned potential followed those, and proposed 2 routes. The meta-GGA r²SCAN took a single point at each one's top, and relaxed the ends of each, with all atoms free in a fixed lattice. It ran a climbing-image nudged elastic band of five inner images on 2 of them, and the one with about the lowest top is given, with a preference for the named bonds and for low ends. That path dipped under an end, so it was run again from the dip. The screened hybrid HSE06 then relaxed that route's ends and band again. The values in the double range-separated hybrid HISS are single points on HSE06's structures. The values in r²SCAN+rVV10 and the GGA RPBE are single points on r²SCAN's structures. The periodic images of each stage's fitted dipole are removed by this study's own model of layered dielectrics. Every functional's start, top and end were solved with a search for lower electronic states. This is one step at one site of one model, and another mechanism can be lower. The energies have no vibrations, tunnelling or temperature.", "known_errors": "Against 10 measured activation energies of H₂'s reaction with dangling bonds and of the H's loss, with zero-point terms, HSE06 was 0.35 eV off on average (16% of their size). That missed our marks, but beat predicting no change between like cases. The others' mean misses were: HISS 0.36 eV (17%), r²SCAN 0.39 eV (18%). At the Si and Ge of a channel, its barriers counted from H₂ in the gas were on average 0.33 eV too low (21%), and its energies to free an H atom 0.48 eV too high (18%). Some of the measured barriers count from H₂ dissolved in the oxide, which could move that first error by 0.1 eV (6%) either way. Those are all in Si, SiGe, SiC or SiO₂, and no other material's, passivant's or step's energy was checked. In 162 cases drawn at random, a wider search from another seed found a top over 0.1 eV lower in r²SCAN for 11, by up to 1.05 eV (65% of its barrier). In 124 cases, VASP's r²SCAN barrier on the same structures differed by 0.01 eV on average (0.9%). A site alone was relaxed once from the clean stack's structure, with no search for lower forms. ", "notes": ["In r²SCAN another route's start, with the reactants placed otherwise, lies 0.32 eV under this one's, so the barrier from there is that much higher."], "conventions": "The reaction energy is the end's less the start's. Each is this route's own local minimum, with the reactants or the products side by side, and their lowest form can lie well under it. Atoms keep their numbers in the clean stack, but for added ones and the site's own H, which follow those, and z runs across the layers. Each near atom is given in one periodic image, so a bond may cross the cell's edge. An IAO charge is an atom's charge in our DFT code's intrinsic atomic orbitals.", "bonds_in_HSE06": {"broken": ["Si118–Si137", "H209–H210"], "formed": ["Si118–H209", "Si137–H210"]}, "barrier_eV": {"HSE06": 1.71, "HISS": 1.79, "r²SCAN": 1.67, "r²SCAN+rVV10": 1.68, "RPBE": 1.78}, "reverse_barrier_eV": {"HSE06": 3.53, "HISS": 4.0, "r²SCAN": 3.4, "r²SCAN+rVV10": 3.36, "RPBE": 2.85}, "reaction_energy_eV": {"HSE06": -1.82, "HISS": -2.21, "r²SCAN": -1.73, "r²SCAN+rVV10": -1.68, "RPBE": -1.07}, "eV over the neutral site alone and H₂ in the gas": {"start": {"HSE06": 0.63, "HISS": 0.57, "r²SCAN": 0.56, "r²SCAN+rVV10": 0.46, "RPBE": 0.96}, "top": {"HSE06": 2.35, "HISS": 2.37, "r²SCAN": 2.23, "r²SCAN+rVV10": 2.15, "RPBE": 2.74}, "end": {"HSE06": -1.18, "HISS": -1.64, "r²SCAN": -1.17, "r²SCAN+rVV10": -1.22, "RPBE": -0.11}}, "agreement_of_the_functionals": {"spread_of_the_barrier": "0.12 eV, or 7% of HSE06's barrier", "all_give_the_reaction_energy_one_sign": true}, "paths": {"HSE06": {"distance_along_it_angstrom": [0.0, 1.03, 2.03, 3.36, 4.6, 5.83, 7.13], "uncorrected_energy_eV": [0.0, 0.04, 0.15, 1.71, -0.86, -1.67, -1.82], "lengths_angstrom": {"Si118–Si137": [2.52, 2.53, 2.58, 3.03, 3.53, 3.77, 3.84], "Si118–H209": [2.35, 2.37, 2.31, 1.71, 1.48, 1.46, 1.46], "Si137–H210": [2.87, 2.75, 2.46, 1.92, 1.44, 1.45, 1.46], "H209–H210": [0.74, 0.74, 0.74, 1.03, 1.85, 1.97, 2.05]}}, "r²SCAN": {"distance_along_it_angstrom": [0.0, 0.99, 2.07, 3.27, 4.62, 5.84, 7.12], "uncorrected_energy_eV": [0.0, 0.03, 0.22, 1.67, -0.89, -1.6, -1.73], "lengths_angstrom": {"Si118–Si137": [2.51, 2.52, 2.61, 3.01, 3.51, 3.75, 3.81], "Si118–H209": [2.36, 2.39, 2.3, 1.72, 1.47, 1.46, 1.46], "Si137–H210": [2.91, 2.71, 2.45, 1.92, 1.44, 1.44, 1.46], "H209–H210": [0.74, 0.74, 0.74, 1.05, 1.91, 2.01, 2.09]}}}, "hydrogen's_vibrations_in_r²SCAN": {"moving_atoms_with_all_others_held": ["H209", "H210"], "harmonic_modes_per_cm": {"start": [290, 359, 546, 614, 770, 4437], "top": ["1166i", 730, 1064, 1111, 1612, 1952], "end": [776, 823, 878, 1002, 2312, 2338], "H₂ in the gas": [4437]}, "zero_point_energy_to_add_eV": {"barrier": {"H": -0.034, "D": -0.024}, "top_over_H₂_in_the_gas": {"H": 0.13, "D": 0.09}, "reverse_barrier": {"H": -0.103, "D": -0.073}, "reaction_energy": {"H": 0.069, "D": 0.049}}}, "rates": {"about": "Estimates as (kT/h) exp(−barrier/kT), with any zero-point term above, and with no entropy or tunnelling. They are for atoms that already lie as at that end, so the supply of a reactant isn't in them. A barrier under 0.15 eV has none, nor has a path with no top between its ends, or an end that is held or that lies over a dip. The isotope ratio is from the harmonic partition functions of the modes above. An error of 0.1 eV is a factor of 18 at 125 °C, and of 6 at 400 °C.", "forward at 125 °C": {"log10_per_second": {"HSE06": -8.3, "HISS": -9.3, "r²SCAN": -7.8, "r²SCAN+rVV10": -7.9, "RPBE": -9.2}, "spread_in_decades": 1.5, "rate_over_that_with_D_for_every_moving_H": 2.3}, "forward at 400 °C": {"log10_per_second": {"HSE06": 0.6, "HISS": 0.0, "r²SCAN": 0.9, "r²SCAN+rVV10": 0.8, "RPBE": 0.1}, "spread_in_decades": 0.9, "rate_over_that_with_D_for_every_moving_H": 2.1}, "reverse at 125 °C": {"log10_per_second": {"HSE06": -30.5, "HISS": -36.4, "r²SCAN": -28.8, "r²SCAN+rVV10": -28.3, "RPBE": -21.9}, "spread_in_decades": 14.5, "rate_over_that_with_D_for_every_moving_H": 2.6}, "reverse at 400 °C": {"log10_per_second": {"HSE06": -12.5, "HISS": -16.0, "r²SCAN": -11.5, "r²SCAN+rVV10": -11.2, "RPBE": -7.4}, "spread_in_decades": 8.6, "rate_over_that_with_D_for_every_moving_H": 1.9}}, "electrons_in_HSE06": {"gap of Si₀.₅Ge₀.₅, eV": 0.74, "start": {"iao_charges": {"H209": 0.0, "H210": 0.03, "Si118": 1.39, "Si137": 1.39}}, "top": {"iao_charges": {"H209": -0.13, "H210": 0.02, "Si118": 1.59, "Si137": 1.33}, "localised orbitals over the valence edge of Si₀.₅Ge₀.₅": [{"eV": -1.73, "spin": "both", "filling": 1.0, "largest_shares": {"H209": 0.09, "Si137": 0.08, "H210": 0.06, "Ge86": 0.02}}, {"eV": -1.72, "spin": "both", "filling": 1.0, "largest_shares": {"H209": 0.1, "Si137": 0.09, "H210": 0.07, "Si118": 0.02}}]}, "end": {"iao_charges": {"H209": -0.19, "H210": -0.18, "Si118": 1.59, "Si137": 1.58}}}, "ends_in_HSE06": {"start": [{"atom": "H209", "bonds_angstrom": {"H210": 0.741}}, {"atom": "H210", "bonds_angstrom": {"H209": 0.741}}, {"atom": "Si118", "bonds_angstrom": {"O176": 1.611, "O194": 1.651, "O159": 1.66, "Si137": 2.518}, "bond_angles_degrees": [104.4, 106.6, 107.1, 108.2, 108.3, 121.5]}, {"atom": "Si137", "bonds_angstrom": {"O198": 1.635, "O193": 1.64, "O201": 1.647, "Si118": 2.518}, "bond_angles_degrees": [102.4, 102.4, 108.2, 110.5, 112.3, 120.7]}], "end": [{"atom": "H209", "bonds_angstrom": {"Si118": 1.457}}, {"atom": "H210", "bonds_angstrom": {"Si137": 1.455}}, {"atom": "Si118", "bonds_angstrom": {"H209": 1.457, "O176": 1.607, "O194": 1.624, "O159": 1.634}, "bond_angles_degrees": [105.0, 107.1, 107.8, 109.5, 112.2, 115.4]}, {"atom": "Si137", "bonds_angstrom": {"H210": 1.455, "O201": 1.608, "O198": 1.625, "O193": 1.626}, "bond_angles_degrees": [103.4, 104.8, 108.1, 109.9, 114.1, 116.6]}]}, "near_atoms_in_HSE06_angstrom": {"start": {"H210": [-0.63, -0.69, 1.13], "H209": [-0.84, -0.03, 0.88], "Si118": [1.41, 0.41, 0.35], "Si137": [0.13, -0.48, -1.63], "O198": [-1.33, 0.23, -1.8], "O194": [1.73, -0.88, 1.33], "O193": [-0.11, -2.05, -1.22], "O159": [0.8, 1.63, 1.3], "O176": [2.83, 0.97, -0.17], "O180": [-1.89, -2.47, 0.67], "O143": [-1.7, 2.06, 1.65], "O164": [-3.17, -0.2, 1.33], "Si132": [-0.91, -3.2, -0.39], "O201": [0.76, -0.37, -3.15], "Si140": [-0.25, 2.79, 1.76], "Si130": [-2.64, 0.93, 2.37], "Si119": [-3.26, -1.63, 0.61], "Si116": [1.9, -1.48, 2.83], "O167": [-1.8, 0.12, 3.51], "Si117": [-2.32, 1.07, -2.76], "O186": [0.5, -1.23, 3.61], "Si128": [-1.06, -1.25, 4.0], "Si121": [4.38, 1.35, -0.18], "O179": [2.32, 3.12, -2.47], "O181": [-1.73, -2.58, 3.35], "O146": [3.12, -0.67, 3.56], "Si125": [1.0, -0.63, -4.76], "O200": [-2.08, 0.83, -4.36], "O188": [-1.17, -3.53, -3.65], "O204": [4.07, 1.57, -3.63]}, "top, those over 0.1 Å from the start": {"H210": [0.0, 0.0, 0.0], "H209": [-0.25, -0.01, 1.0], "Si118": [1.37, 0.45, 0.71], "Si137": [0.07, -0.53, -1.84], "O198": [-1.46, 0.05, -2.01], "O194": [1.83, -0.9, 1.48], "O193": [-0.06, -2.12, -1.43], "O159": [1.0, 1.8, 1.57], "O176": [2.7, 0.9, -0.1], "O180": [-1.74, -2.35, 0.57], "O143": [-1.58, 2.13, 1.67], "O164": [-2.99, -0.12, 1.21], "Si132": [-0.85, -3.19, -0.49], "O201": [0.7, -0.34, -3.34], "Si140": [-0.16, 2.9, 1.87], "Si130": [-2.54, 0.98, 2.31], "Si119": [-3.15, -1.58, 0.57], "Si116": [1.93, -1.51, 2.98], "Si117": [-2.45, 0.99, -2.86], "O186": [0.51, -1.28, 3.7], "Si121": [4.27, 1.26, -0.16], "O179": [2.25, 3.03, -2.49], "O146": [3.1, -0.68, 3.74], "Si125": [0.97, -0.67, -4.92], "O200": [-2.27, 0.83, -4.47], "O204": [3.99, 1.46, -3.64]}, "end, those over 0.1 Å from the start": {"H210": [1.14, 0.05, -1.67], "H209": [0.38, 0.58, 0.16], "Si118": [1.54, 0.68, 1.03], "Si137": [-0.01, -0.67, -2.21], "O198": [-1.42, 0.11, -2.04], "O194": [1.76, -0.77, 1.72], "O193": [-0.09, -2.11, -1.46], "O159": [1.2, 1.9, 2.07], "O176": [2.88, 1.04, 0.21], "O180": [-1.7, -2.4, 0.59], "O143": [-1.4, 2.11, 1.72], "O164": [-2.85, -0.11, 1.29], "Si132": [-0.83, -3.2, -0.52], "O201": [0.23, -0.69, -3.8], "Si140": [-0.04, 2.95, 2.05], "Si130": [-2.41, 1.0, 2.37], "Si119": [-3.07, -1.56, 0.62], "Si116": [1.93, -1.5, 3.15], "O167": [-1.62, 0.2, 3.55], "Si117": [-2.47, 1.01, -2.89], "O186": [0.52, -1.39, 3.91], "Si128": [-1.06, -1.2, 4.14], "O179": [2.25, 2.98, -2.49], "O181": [-1.82, -2.46, 3.43], "O146": [3.08, -0.65, 3.93], "Si125": [0.86, -0.84, -5.26], "O200": [-2.32, 0.84, -4.5], "O188": [-1.14, -3.55, -3.78], "O204": [3.89, 1.37, -3.68]}}, "other_routes_in_r²SCAN": ["Its top lies 0.13 eV over the given one's."], "run_times": ["r²SCAN relaxation in our DFT code (208 atoms): 57 s on 16 vCPUs (AMD EPYC).", "r²SCAN single point with a search for lower states in our DFT code, 5 runs (207 to 209 atoms): 113 to 495 s each on 16 vCPUs (AMD EPYC, Intel Xeon, Intel Xeon Platinum 8488C).", "sketches of the reaction's routes from a model of springs: 6 s on 2 vCPUs (AMD EPYC).", "searches for saddles and their ends with a learned potential, and not DFT (209 atoms): 44 s on one shared H100.", "r²SCAN single point in our DFT code, 2 runs (209 atoms): 71 to 132 s each on 16 vCPUs (Intel Xeon).", "r²SCAN relaxation of a reaction's end in our DFT code, 7 runs (207 to 209 atoms): 79 to 134 s each on 16 vCPUs (AMD EPYC, AMD EPYC 9755, Intel Xeon 6975P-C).", "r²SCAN elastic band in our DFT code, 3 runs (209 atoms): 894 to 1,185 s each on 16 vCPUs (AMD EPYC).", "HSE06 relaxation in our DFT code (208 atoms): 292 s on 16 vCPUs (AMD EPYC).", "HSE06 single point with a search for lower states in our DFT code (208 atoms): 31 s on one H200.", "HSE06 relaxation of a reaction's end in our DFT code, 3 runs (207 to 209 atoms): 363 to 730 s each on 16 vCPUs (Intel Xeon, Intel Xeon 6975P-C).", "HSE06 elastic band in our DFT code (209 atoms): 7,045 s on 32 vCPUs (Intel Xeon).", "HSE06 single point with a search for lower states in our DFT code, 4 runs (207 to 209 atoms): 589 to 1,463 s each on 32 vCPUs (AMD EPYC, Intel Xeon).", "HISS single point with a search for lower states in our DFT code, 4 runs (207 to 209 atoms): 606 to 1,848 s each on 32 vCPUs (AMD EPYC, Intel Xeon).", "HISS single point with a search for lower states in our DFT code (208 atoms): 64 s on one H100.", "RPBE single point with a search for lower states in our DFT code, 5 runs (207 to 209 atoms): 84 to 121 s each on 16 vCPUs (AMD EPYC, AMD EPYC 9755).", "r²SCAN+rVV10 single point with a search for lower states in our DFT code, 5 runs (207 to 209 atoms): 103 to 228 s each on 16 vCPUs (AMD EPYC, AMD EPYC 9755).", "r²SCAN displacements of hydrogen in our DFT code, 3 runs (209 atoms): 505 to 975 s each on 16 vCPUs (AMD EPYC 9755, Intel Xeon, Intel Xeon 6975P-C)."]}